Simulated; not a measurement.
{"formula": "MgPt6Al5", "space_group": "C2/m", "property": "orbital make-up of the electronic states", "method": {"name": "r²SCAN, with Löwdin's projections of the states", "program": "our DFT code", "known_error": "In our tests on 61 crystals, our DFT code and VASP agreed within 0.05 eV on a centre and 1 point on a share nine times in ten, but another choice of orbitals often changes a share by 10 to 60% of itself, and typically moves a centre by 0.1 eV, or by 0.3 for an early metal's d and 0.7 for a metal's p."}, "notes": ["Our DFT code projects the states on free atoms' orbitals, made orthogonal by Löwdin's method, and our own script averages over energy, so counts and shares are approximate.", "A shell's centre is the mean energy of the middle 80% of its filled states, over all its element's atoms, and its marks are the means around their 10% and 90% points. Its count includes its share of the bonds, so a formally empty shell has one too.", "Energies are from the Fermi level, and states are counted down to −12 eV, or −17 for Al 3p. A shell may have gaps between its marks, so its centre is a mean and needn't be a level. Weight in a distant band can pull a mark far out, and the centre too.", "Densities of states are of both spins, and are converged to about 5%, except beside narrow peaks and in dips. Those at the Fermi level are averaged over about 0.1 eV, so beside a steep edge they take in its tail.", "The rest of the states lies in shells that aren't named, such as most elements' outer s, or in no orbital, as between the atoms. Most metals' empty p shells aren't projected on, so their neighbours' counts and shares take in part of that weight.", "These states are calculated without spin–orbit coupling, which would split Pt 5d."], "structure": {"cell": {"a": 12.921, "b": 6.618, "c": 4.222, "beta": 104.07}, "sites": [["Mg", "2a", 0, 0, 0], ["Pt", "4h", 0, 0.2701, 0.5], ["Pt", "8j", 0.1705, 0.2643, 0.1758], ["Al", "2b", 0, 0.5, 0], ["Al", "4i", 0.16, 0, 0.6543], ["Al", "4i", 0.328, 0, 0.322]], "relaxed_in": "r²SCAN", "starting_structure": "a calculated one from the Alexandria database"}, "values": {"filled_shells": {"Pt 5d": {"electrons_per_atom": 9.1, "centre_eV": -4.36, "lower_mark_eV": -6.6, "upper_mark_eV": -2.3}, "Al 3p": {"electrons_per_atom": 2.3, "centre_eV": -5.08, "lower_mark_eV": -8.9, "upper_mark_eV": -1.1}}, "states_at_the_fermi_level_per_eV_per_atom": 0.27, "mean_states_per_eV_per_atom_in_ranges_from_the_fermi_level": {"−1.5 to 0 eV": 0.29, "−0.3 to 0 eV": 0.27, "0 to 0.3 eV": 0.29, "0 to 1.5 eV": 0.28}, "shares_at_the_fermi_level_percent": {"Pt 5d": 40, "Al 3p": 38, "the rest": 22}, "states_at_the_fermi_level_per_eV_per_atom_of_its_element": {"Pt 5d": 0.21, "Al 3p": 0.24}}, "ground_state": {"method": "r²SCAN", "program": "our DFT code", "energy_above_hull_meV_per_atom": 78, "magnetic_order": "none"}, "notes_on_the_results": {"notes": ["Within 1.5 eV of the Fermi level the density of states, per eV and atom and averaged over about 0.1 eV, is highest (0.36) at +0.35 eV. Within 1.5 eV of the Fermi level it is lowest (0.24) at +1.25 eV."]}, "run_times": {"this_property": ["Our DFT code, r²SCAN single point with density of states (12 atoms, 324 k-points, 1,936-point k-mesh for the density of states): 33 s on 16 vCPUs (AMD EPYC)."]}}